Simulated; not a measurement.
{"formula": "Na2Ce(CO3)(PO4)", "space_group": "P2_1/m", "property": "relaxed structure and formation energy", "method": {"name": "r²SCAN+U (U = 1 eV on Ce)", "program": "dft", "known_error": "On oxides and halides of Ce and uranium in our tests, it missed measured formation enthalpies by 0.04 eV per atom on average."}, "notes": ["The hull is built from a list of measured and predicted phases of these elements, in the same method. Most of those were relaxed by a learned potential and then loosely by DFT, which in a few left the potential's cell as it was.", "The energies of the metals with a U, and of O₂, F₂ and Cl₂, each have a shift that is fitted to measured formation enthalpies.", "A label such as O1 counts that element's sites, in the structure's order.", "The formation energy is relative to bcc Na, Ce's fitted energy, graphite, black P (measured enthalpies usually start from red P or else from white P, which lies higher) and O₂'s fitted energy.", "Our list of phases has no other structure of this formula, so none was compared.", "The relaxed crystal is itself among the listed phases, one from the Materials Project.", "The electrons with a U may settle in several states, and this is the lowest that a search found in this cell. The moment on Ce is the spin alone, without the orbital moment, which opposes the spin and is usually larger.", "In our tests on UO₂, CeO₂ and CeF₃, the gap in r²SCAN+U was about 1 to 3 eV too narrow (against the measured gaps in Chen and Kaltsoyannis, J. Phys. Chem. C 126, 11426, 2022; Lukens et al., Chemical Science, 2023; and Itoh et al., Journal of Luminescence, 2009).", "r²SCAN+U can choose the wrong magnetic order, or give one to a crystal that really has none."], "caution": "Some of these results are doubtful; see the notes after them.", "structure": {"cell": {"a": 5.188, "b": 7.07, "c": 9.396, "beta": 89.35}, "sites": [["Na", "4f", 0.257, 0.0079, 0.1974], ["Ce", "2e", 0.2103, 0.25, 0.5979], ["C", "2e", 0.2337, 0.25, 0.904], ["P", "2e", 0.7175, 0.25, 0.4031], ["O", "2e", 0.0139, 0.25, 0.839], ["O", "2e", 0.2522, 0.25, 0.0368], ["O", "2e", 0.4349, 0.25, 0.3564], ["O", "2e", 0.4372, 0.25, 0.82], ["O", "2e", 0.7113, 0.25, 0.5694], ["O", "4f", 0.1315, 0.5742, 0.6458]], "relaxed_in": "r²SCAN+U (U = 1 eV on Ce)", "before_relaxation": {"source": "a calculated one from the Materials Project", "space_group": "P2_1/m", "cell": {"a": 5.234, "b": 7.175, "c": 9.507, "beta": 90.33}, "sites": [["Na", "4f", 0.2319, 0.0071, 0.2014], ["Ce", "2e", 0.2306, 0.25, 0.6115], ["C", "2e", 0.2672, 0.25, 0.9157], ["P", "2e", 0.7114, 0.25, 0.4086], ["O", "2e", 0.0447, 0.25, 0.8509], ["O", "2e", 0.2906, 0.25, 0.0481], ["O", "2e", 0.4202, 0.25, 0.3743], ["O", "2e", 0.4677, 0.25, 0.831], ["O", "2e", 0.7318, 0.25, 0.5744], ["O", "4f", 0.1533, 0.5737, 0.6476]]}}, "values": {"formation_energy_eV_per_atom": -2.611, "energy_above_hull_meV_per_atom": 56, "band_gap_eV": 2.0, "gap_is_direct": false, "least_direct_gap_eV": 2.02, "density_g_per_cm3": 3.29, "volume_Å3_per_atom": 14.36, "magnetic_order": "ferromagnetic", "kind_of_order_is_decided_in_this_method": false, "net_moment_μB_per_formula_unit": 1.0, "dimensions_of_bonding": 3, "is_polar": false, "nearest_neighbours_Å": {"C–O": 1.25, "P–O": 1.53, "Na–O": 2.28, "Ce–O": 2.37}, "neighbours": {"Na": "6 O (5 at 2.28 to 2.53 and 1 at 2.86 Å)", "Ce": "7 O at 2.37 to 2.61 Å [2 more O at 3.17 Å]", "C": "3 O (1 at 1.25, 1 at 1.30 and 1 at 1.31 Å)", "P": "4 O (1 at 1.53, 2 at 1.54 and 1 at 1.56 Å)", "O1 and O4": "1 C at 1.30 to 1.31 Å, 2 Na at 2.33 to 2.42 Å and 1 Ce at 2.41 to 2.47 Å", "O2": "1 C at 1.25 Å and 2 Na at 2.28 Å", "O3": "1 P at 1.53 Å, 2 Na at 2.46 Å and 1 Ce at 2.54 Å", "O5": "1 P at 1.56 Å, 2 Ce at 2.61 Å and 2 Na at 2.86 Å", "O6": "1 P at 1.54 Å, 1 Ce at 2.37 Å and 1 Na at 2.53 Å"}, "shortest_distances_of_other_pairs_Å": {"Ce–C": 2.88, "Na–Na": 3.42, "Na–Ce": 3.58}, "lowest_mixture_of_other_formulas": [{"formula": "Na3Ce(PO4)2", "space_group": "Pca2_1", "share_of_atoms": 0.467, "formation_energy_eV_per_atom": -2.861, "structure_is_from": "the Materials Project"}, {"formula": "Na4Ce2(CO3)5", "space_group": "Pna2_1", "share_of_atoms": 0.433, "formation_energy_eV_per_atom": -2.295}, {"formula": "CePO4", "space_group": "P2_1/c", "share_of_atoms": 0.1, "formation_energy_eV_per_atom": -3.373, "structure_is_from": "the Materials Project"}], "energy_above_that_mixture_meV_per_atom": 56}, "notes_on_the_results": {"notes": ["DFT reaches this structure both by itself and after a learned potential has taken the relaxation's first steps. No distortion of lower symmetry was looked for, except any that an order of spins or orbitals brings, so the crystal may be unstable against one.", "The lowest orders that were compared lie within 1 meV per magnetic atom of each other, so in this method the crystal would order only below about 10 K, if at all, unless other pairs of spins couple more strongly.", "Through its 6 O, Na shares faces with 1 Na and 1 Ce, edges with 1 Na and 1 Ce, and corners with 1 Ce, 3 C and 3 P. Through its 7 O, Ce shares faces with 2 Na, edges with 2 Na, 1 C and 1 P, and corners with 2 Na, 2 Ce and 3 P. Through its 3 O, C shares an edge with 1 Ce, and corners with 6 Na. Through its 4 O, P shares an edge with 1 Ce, and corners with 6 Na and 3 Ce.", "The magnetic order is undecided, since the lowest states are too close to rank with confidence.", "Occupations of the f shells' natural orbitals, out of 1 for each spin, with U = 1 eV on Ce: Ce, majority 1.00, 0.04, 0.03, 0.02, 0.01 × 2, 0.00 and minority 0.03, 0.02, 0.01 × 3, 0.00 × 2.", "The band gap is indirect, from the zone-boundary point k = (0, 0, 0.5) to the zone-boundary point k = (0.5, 0, 0.5). Both edges of the gap belong to the majority spin. The least direct gap within one spin lies at the zone-boundary point k = (0, 0, 0.5). Here k is in the reciprocal axes of the conventional cell."]}, "run_times": {"relaxation_and_ground_state": ["The learned potential PET-MAD, first guess at the structure, which DFT may not use (24 atoms): 16 s on 4 vCPUs (AMD EPYC).", "r²SCAN+U single point, 19 runs (spin-polarised): from 9 s (24 atoms, 36 k-points, light settings) to 17 min (48 atoms, 63 k-points) on 16 vCPUs, summing to 31 min.", "r²SCAN+U single point, 3 runs (24 atoms, light settings): from 35 s (18 k-points, spin-polarised) to 51 s (36 k-points) on 4 vCPUs (Intel Xeon), summing to 2.0 min.", "r²SCAN+U search for the lowest filling of the orbitals, 3 runs (24 atoms, spin-polarised, light settings): from 3.5 min to 9.0 min (both of those: 12 k-points) on 4 vCPUs (Intel Xeon), summing to 19 min.", "r²SCAN+U relaxation, 2 runs (24 atoms, spin-polarised): 2.2 min (16 k-points, 9 steps) and 5.1 min (36 k-points, 10 steps) on 16 vCPUs (Intel Xeon).", "r²SCAN+U single point with band energies, 2 runs (24 atoms, 126 k-points, spin-polarised): 39 s (bands at 78 k-points) and 78 s (bands at 33 k-points) on 16 vCPUs.", "Together these used 12 vCPU-hours."]}}